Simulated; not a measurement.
{"formula": "MgCd2O3", "space_group": "Cmc2_1", "property": "infrared spectrum", "method": {"name": "r²SCAN, from the harmonic vibrations at Γ and the Born charges", "program": "dft", "known_error": "In our tests of r²SCAN on 200 measured infrared and Raman lines of 41 crystals, half of the frequencies were within 1.6% and nine in ten within 7%, soft ones worst, but no intensity was compared with a measurement."}, "notes": ["By symmetry, the optical modes are 8A2, seen in Raman spectra alone; and 9A1 + 7B1 + 9B2, seen in both Raman and infrared spectra.", "Only a few kinds of bond are examined in naming a mode's motion, so it may also stretch others.", "The lines are at their harmonic, transverse frequencies. Stability away from Γ wasn't calculated. Intensities are areas, averaged over directions and for a mole of the formula as it's written. A relative one has the largest as 100, and is null where symmetry forbids the line. Brackets give the direction of the field that is absorbed. Only the main shares of the kinetic energy are given.", "The remaining notes are on the crystal's structure and ground state.", "The gap of an oxide of Zn, Cd, In or tetravalent Sn in r²SCAN is often half the real one."], "caution": "Some of these results are doubtful; see the notes after them.", "values": {"infrared_active_lines": 25, "strongest_line_cm-1": 335, "its_intensity_km_per_mol": 605, "total_intensity_km_per_mol": 3085, "highest_polar_longitudinal_frequency_cm-1": 601, "lines": [{"frequency_cm-1": 72, "symmetry": "A2", "relative_intensity": null, "raman_active": true, "kinetic_energy": "Cd 88%"}, {"frequency_cm-1": 75, "symmetry": "A1 (∥ c)", "relative_intensity": 0, "raman_active": true, "kinetic_energy": "Cd 85%"}, {"frequency_cm-1": 97, "symmetry": "B1 (∥ a)", "relative_intensity": 0, "raman_active": true, "kinetic_energy": "Cd 95%"}, {"frequency_cm-1": 98, "symmetry": "A2", "relative_intensity": null, "raman_active": true, "kinetic_energy": "Cd 95%"}, {"frequency_cm-1": 108, "symmetry": "B2 (∥ b)", "relative_intensity": 0, "raman_active": true, "kinetic_energy": "Cd 87%"}, {"frequency_cm-1": 118, "symmetry": "A2", "relative_intensity": null, "raman_active": true, "kinetic_energy": "Cd 88%"}, {"frequency_cm-1": 132, "symmetry": "B2 (∥ b)", "relative_intensity": 0, "raman_active": true, "kinetic_energy": "Cd 90%"}, {"frequency_cm-1": 134, "symmetry": "A1 (∥ c)", "relative_intensity": 0, "raman_active": true, "kinetic_energy": "Cd 90%"}, {"frequency_cm-1": 142, "symmetry": "B1 (∥ a)", "relative_intensity": 0, "raman_active": true, "kinetic_energy": "Cd 96%"}, {"frequency_cm-1": 195, "symmetry": "A1 (∥ c)", "relative_intensity": 16, "raman_active": true, "kinetic_energy": "Mg 44%, O 32%, Cd 25%"}, {"frequency_cm-1": 241, "symmetry": "B2 (∥ b)", "relative_intensity": 10, "raman_active": true, "kinetic_energy": "Mg 43%, O 29%, Cd 28%"}, {"frequency_cm-1": 258, "symmetry": "B1 (∥ a)", "relative_intensity": 21, "raman_active": true, "kinetic_energy": "Mg 43%, O 34%, Cd 23%"}, {"frequency_cm-1": 270, "symmetry": "A2", "relative_intensity": null, "raman_active": true, "kinetic_energy": "Mg 56%, O 30%"}, {"frequency_cm-1": 298, "symmetry": "A1 (∥ c)", "relative_intensity": 3, "raman_active": true, "kinetic_energy": "Mg 52%, O 35%"}, {"frequency_cm-1": 334, "symmetry": "B2 (∥ b)", "relative_intensity": 9, "raman_active": true, "kinetic_energy": "Mg 51%, O 39%"}, {"frequency_cm-1": 335, "symmetry": "A1 (∥ c)", "relative_intensity": 100, "raman_active": true, "kinetic_energy": "O 84%"}, {"frequency_cm-1": 353, "symmetry": "A2", "relative_intensity": null, "raman_active": true, "kinetic_energy": "O 93%"}, {"frequency_cm-1": 358, "symmetry": "B1 (∥ a)", "relative_intensity": 11, "raman_active": true, "kinetic_energy": "O 94%"}, {"frequency_cm-1": 394, "symmetry": "B2 (∥ b)", "relative_intensity": 88, "raman_active": true, "kinetic_energy": "O 83%"}, {"frequency_cm-1": 401, "symmetry": "A2", "relative_intensity": null, "raman_active": true, "kinetic_energy": "O 92%"}, {"frequency_cm-1": 416, "symmetry": "B2 (∥ b)", "relative_intensity": 0, "raman_active": true, "kinetic_energy": "O 82%, Mg 17%"}, {"frequency_cm-1": 422, "symmetry": "A1 (∥ c)", "relative_intensity": 5, "raman_active": true, "kinetic_energy": "O 79%, Mg 17%"}, {"frequency_cm-1": 423, "symmetry": "B1 (∥ a)", "relative_intensity": 84, "raman_active": true, "kinetic_energy": "O 82%"}, {"frequency_cm-1": 448, "symmetry": "A2", "relative_intensity": null, "raman_active": true, "kinetic_energy": "O 99%"}, {"frequency_cm-1": 450, "symmetry": "B1 (∥ a)", "relative_intensity": 6, "raman_active": true, "kinetic_energy": "O 96%"}, {"frequency_cm-1": 464, "symmetry": "A1 (∥ c)", "relative_intensity": 19, "raman_active": true, "kinetic_energy": "O 88%"}, {"frequency_cm-1": 492, "symmetry": "B2 (∥ b)", "relative_intensity": 32, "raman_active": true, "kinetic_energy": "O 76%, Mg 22%", "motion": "stretches Mg–O"}, {"frequency_cm-1": 519, "symmetry": "B2 (∥ b)", "relative_intensity": 0, "raman_active": true, "kinetic_energy": "O 86%", "motion": "stretches Mg–O"}, {"frequency_cm-1": 522, "symmetry": "A2", "relative_intensity": null, "raman_active": true, "kinetic_energy": "O 64%, Mg 35%", "motion": "stretches Mg–O"}, {"frequency_cm-1": 528, "symmetry": "B1 (∥ a)", "relative_intensity": 48, "raman_active": true, "kinetic_energy": "O 69%, Mg 31%", "motion": "stretches Mg–O"}, {"frequency_cm-1": 531, "symmetry": "A1 (∥ c)", "relative_intensity": 6, "raman_active": true, "kinetic_energy": "O 80%, Mg 20%", "motion": "stretches Mg–O"}, {"frequency_cm-1": 543, "symmetry": "B2 (∥ b)", "relative_intensity": 30, "raman_active": true, "kinetic_energy": "O 74%, Mg 26%", "motion": "stretches Mg–O"}, {"frequency_cm-1": 549, "symmetry": "A1 (∥ c)", "relative_intensity": 21, "raman_active": true, "kinetic_energy": "O 70%, Mg 30%", "motion": "stretches Mg–O"}]}, "structure": {"cell": {"a": 10.557, "b": 6.084, "c": 5.445}, "sites": [["Mg", "4a", 0, 0.1609, 0], ["Cd", "8b", 0.1628, 0.3277, 0.4904], ["O", "4a", 0, 0.1365, 0.3602], ["O", "8b", 0.1534, 0.3209, 0.9004]], "relaxed_in": "r²SCAN", "starting_structure": "a calculated one from the Alexandria database"}, "ground_state": {"method": "r²SCAN", "program": "dft", "energy_above_hull_meV_per_atom": 85, "magnetic_order": "none"}, "notes_on_the_results": {"notes": ["The second strongest line, at 394 cm⁻¹, is 88% as strong as the strongest, so a small error could make them change places.", "The Born charges, as means over directions and each element's atoms, are 1.83 for Mg, 2.23 for Cd and −2.10 for O."]}, "run_times": {"this_property": ["r²SCAN DFPT Γ-point phonons, permittivity and Born charges with their ground state (12 atoms, 120 k-points, further k-points of its own for the field's response): 1.7 min on 16 vCPUs (AMD EPYC)."]}}